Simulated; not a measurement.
{"material": "amorphous SiO₂/largely crystalline HfO₂ with an oxide layer of 50% Ce and 50% Ti", "family": "dipole layers between amorphous silica and largely crystalline hafnia", "design": {"dopant": "Ti", "codopant": "Ce", "share": 50}, "added_cations_1e14_per_cm2": {"Ce": 3.63, "Ti": 3.63}, "method": "Learned potentials made this structure. NEP89 quenched the two films, and PET-MAD relaxed them, and then, with every mass set to 25 u, melted the middle of the stack at 5000 K, held it at 3200 K for 4.5 ps, cooled it to 1400 K in 9 ps and then to 100 K, and relaxed it. r²SCAN at 500 eV (PAW, Γ point, dipole correction) then relaxed it for up to 12 steps, towards 0.12 eV/Å. Atoms tagged 0 stayed where the potentials put them, and those tagged 2 moved as one body. The undoped stacks' and crystalline oxides' values were calculated beforehand in the DFT code, with the same PAW files. A threshold shift is the vacuum step of a blank, which is the same stack with a layer of HfO₂, less this stack's.", "check_against_measurements": "This method missed its check: for six elements, differences between mean shifts were 0.32 V off, where 0.25 was allowed and predicting no change gives 0.44. That supports a large change's direction, and not its size. The other quantities are unchecked. No measured shift was compared for Ce. Measured with Ti alone, in other stacks: about +0.25 V for 1 nm of its oxide (Maeng et al., Applied Physics Letters 96, 082905, 2010).", "limits": "There is no silicon channel, gate metal or fixed charge, and the layer was put at the interface by hand. The potentials have no explicit long-range electrostatics. PET-MAD's energies favour large dipoles more than r²SCAN's do, so it probably exaggerates differences between layers. The slab's free faces can set its gap. The melt's height is fixed by an assumed volume for each oxide, which the added thickness mostly repeats.", "note": "This is one small glass. Its step scatters from glass to glass by 0.6 to 1.2 V, depending on the layer, so only the mean of many is a prediction. A state's shares are as the DFT code divides it among the atoms, and another division would give other shares.", "zero_of_the_shifts": "The blank only adds HfO₂ to HfO₂, which should shift nothing, yet its vacuum step lies 0.26 ± 0.05 V from that of the stack with no layer, for an unknown cause. So the zero of these shifts is unsure by about that much, and those from the blank were mostly more negative than the measured ones.", "threshold_shift_of_all_cells_V": {"mean": -0.348, "standard_error": 0.055, "cells": 124, "mean_from_the_stack_with_no_layer": -0.085}, "r2SCAN": {"vacuum_step_hafnia_less_silica_eV": -1.615, "slab_gap_eV": 1.523, "highest_filled_state_shares": {"O": 0.95, "Si": 0.0, "Hf": 0.04, "Ce": 0.0, "Ti": 0.0}, "lowest_empty_state_shares": {"O": 0.04, "Si": 0.0, "Hf": 0.0, "Ce": 0.95, "Ti": 0.0}, "threshold_shift_V": -0.384, "largest_force_left_eV_per_angstrom": 0.252, "dopants": {"Ce": {"effective_coordination_number": 4.41, "oxygen_bond_angstrom": 2.194, "share_of_its_oxygens_on_Si": 0.33, "share_of_its_oxygens_on_Hf": 0.53}, "Ti": {"effective_coordination_number": 4.4, "oxygen_bond_angstrom": 1.873, "share_of_its_oxygens_on_Si": 0.21, "share_of_its_oxygens_on_Hf": 0.79}}, "Si_O_Si_bridges": 44, "oxygens_on_one_Si": 9, "O_O_bonds": 0}, "HSE06_on_that_structure": {"vacuum_step_hafnia_less_silica_eV": -1.669, "slab_gap_eV": 2.965}, "structure_from_the_learned_potentials": {"cell_angstrom": [10.5, 10.5, 29.0], "elements": "O O O O Si O O Si O O O Si O O Si O O Si O O O O O O O O O O Si O Si O Si O O Si O Si O O O O Si O Si O O Si O O Si Si Si O O Si O O O O O Si Si O Si Si O Si Si Si O O O O O O O O O O O Hf Hf O Hf Hf O O O O O O O O O O O O O Hf O Hf O Hf O O O Hf O O O O Hf O O O O O Hf O Hf O Hf Hf Hf Hf Hf Hf Hf Hf O O O Hf Hf O O Hf O O O Hf O Hf O O Ce O O Ti Ce O O Ti O O O Ti Ce Ce O O O Ti O O O O", "tags": "101111010100111100110011010010011000100010010101010101110000000101001001112111112221212111222121222222121211122211112212112111112122122222221112111111111111111111111111", "positions_angstrom": [[1.018, 1.762, 9.929], [8.316, 8.392, 5.354], [6.219, 3.808, 9.846], [4.235, 6.26, 13.228], [1.986, 0.473, 13.761], [10.263, 8.16, 11.705], [6.318, 6.711, 5.175], [7.569, 3.277, 10.506], [1.421, 1.264, 5.429], [3.703, 9.917, 10.037], [6.534, 1.057, 5.854], [5.37, 5.598, 5.867], [6.124, 9.951, 10.395], [4.16, 5.026, 9.508], [1.276, 8.125, 12.379], [2.925, 3.322, 10.855], [9.181, 1.003, 5.495], [1.27, 0.757, 8.726], [0.014, 8.347, 15.076], [1.77, 1.496, 12.494], [0.269, 9.429, 5.63], [5.67, 9.144, 5.662], [1.66, 9.492, 13.144], [3.249, 7.558, 8.799], [2.613, 5.385, 7.47], [7.574, 7.692, 11.558], [7.86, 4.992, 8.031], [8.038, 2.604, 7.212], [4.581, 3.55, 10.347], [3.978, 0.631, 5.63], [2.709, 4.539, 6.086], [9.289, 6.179, 10.025], [7.45, 9.309, 11.046], [3.137, 3.019, 6.383], [5.168, 0.045, 7.927], [8.206, 8.943, 8.254], [1.358, 9.67, 9.239], [0.126, 0.5, 6.013], [1.202, 4.577, 5.494], [2.591, 0.856, 7.799], [0.66, 3.734, 11.751], [9.595, 8.329, 7.676], [6.825, 8.054, 5.936], [4.865, 4.032, 11.958], [2.78, 1.459, 6.298], [4.721, 1.863, 9.897], [8.992, 4.563, 5.692], [9.154, 7.015, 11.434], [10.44, 6.802, 5.701], [7.498, 1.736, 10.952], [10.389, 5.257, 6.174], [2.628, 8.754, 9.744], [3.793, 6.082, 8.311], [0.984, 0.758, 15.04], [9.01, 3.586, 9.75], [7.789, 1.27, 12.51], [3.939, 5.173, 5.198], [8.042, 10.459, 7.689], [7.034, 8.044, 7.565], [0.086, 0.824, 7.625], [4.993, 6.322, 7.268], [9.786, 8.22, 6.06], [7.77, 4.099, 6.682], [8.466, 9.097, 9.81], [9.235, 4.966, 8.901], [4.961, 0.292, 9.544], [6.305, 4.276, 6.023], [5.329, 0.082, 6.304], [1.61, 2.49, 11.243], [7.97, 1.132, 6.577], [10.423, 5.112, 7.809], [2.281, 7.96, 11.113], [1.992, 3.521, 20.122], [5.769, 3.551, 15.766], [5.767, 7.062, 23.771], [1.347, 6.762, 13.281], [4.642, 0.012, 20.128], [0.942, 5.508, 15.94], [10.284, 2.271, 17.974], [9.971, 8.527, 17.956], [8.53, 1.81, 22.008], [1.81, 8.807, 23.397], [4.396, 0.058, 22.298], [9.881, 5.264, 18.317], [9.644, 3.56, 22.297], [8.688, 3.455, 18.477], [5.808, 5.305, 21.815], [4.234, 8.586, 18.3], [7.181, 3.538, 19.964], [8.872, 0.079, 16.447], [8.209, 7.056, 23.823], [2.957, 0.058, 23.821], [3.281, 5.309, 22.009], [1.683, 9.704, 17.693], [0.516, 7.06, 23.769], [7.308, 5.17, 17.989], [5.767, 3.558, 23.772], [0.559, 8.806, 21.812], [2.958, 3.558, 23.825], [1.809, 5.308, 23.397], [8.208, 0.057, 23.821], [7.062, 8.807, 23.398], [4.612, 1.905, 18.278], [1.81, 1.806, 23.397], [4.608, 6.946, 20.19], [0.558, 5.309, 21.811], [7.156, 6.993, 19.804], [0.623, 8.964, 19.588], [7.193, 8.573, 17.874], [3.28, 1.809, 22.008], [8.532, 8.807, 22.008], [8.529, 5.309, 22.007], [8.633, 7.031, 18.251], [6.908, 5.657, 14.231], [10.001, 0.102, 20.106], [5.928, 0.177, 16.505], [8.208, 3.56, 23.824], [5.808, 1.8, 21.815], [10.177, 6.446, 14.759], [0.557, 1.799, 21.813], [7.319, 4.801, 15.991], [4.637, 5.333, 18.262], [7.06, 1.806, 23.399], [3.344, 0.175, 18.521], [6.068, 5.237, 19.706], [0.787, 5.353, 19.7], [0.769, 1.809, 19.693], [0.169, 9.809, 16.3], [4.395, 3.559, 22.301], [6.073, 1.782, 19.668], [2.958, 7.058, 23.822], [5.808, 8.806, 21.814], [9.933, 7.118, 20.113], [9.646, 0.059, 22.296], [7.06, 5.308, 23.399], [3.28, 8.808, 22.008], [0.517, 3.56, 23.767], [4.396, 7.06, 22.298], [5.768, 0.059, 23.77], [0.516, 0.058, 23.769], [10.134, 4.273, 14.258], [5.968, 8.714, 19.582], [2.275, 5.069, 18.249], [9.646, 7.059, 22.296], [1.948, 7.207, 19.549], [8.009, 10.16, 12.286], [2.756, 4.829, 13.115], [2.029, 0.113, 19.988], [4.632, 3.588, 20.184], [3.299, 3.543, 18.811], [5.184, 1.68, 15.156], [7.762, 4.144, 11.891], [8.666, 6.492, 16.157], [9.546, 3.882, 12.644], [6.599, 1.51, 13.55], [7.438, 1.871, 18.092], [8.82, 3.614, 16.359], [3.542, 6.836, 18.684], [6.119, 5.762, 12.43], [0.724, 3.466, 16.115], [3.502, 0.62, 14.302], [9.272, 6.013, 12.707], [7.017, 10.442, 19.487], [7.43, 10.493, 17.482], [2.557, 3.565, 14.687], [9.13, 2.107, 12.918], [2.267, 2.039, 18.116], [9.937, 3.504, 20.188]]}, "structure_after_r2SCAN": {"cell_angstrom": [10.5, 10.5, 29.0], "elements": "O O O O Si O O Si O O O Si O O Si O O Si O O O O O O O O O O Si O Si O Si O O Si O Si O O O O Si O Si O O Si O O Si Si Si O O Si O O O O O Si Si O Si Si O Si Si Si O O O O O O O O O O O Hf Hf O Hf Hf O O O O O O O O O O O O O Hf O Hf O Hf O O O Hf O O O O Hf O O O O O Hf O Hf O Hf Hf Hf Hf Hf Hf Hf Hf O O O Hf Hf O O Hf O O O Hf O Hf O O Ce O O Ti Ce O O Ti O O O Ti Ce Ce O O O Ti O O O O", "tags": "101111010100111100110011010010011000100010010101010101110000000101001001112111112221212111222121222222121211122211112212112111112122122222221112111111111111111111111111", "positions_angstrom": [[0.912, 1.688, 9.969], [8.316, 8.392, 5.354], [6.245, 3.9, 9.977], [4.312, 6.138, 13.403], [2.09, 0.443, 13.643], [10.281, 8.164, 11.639], [6.318, 6.711, 5.175], [7.596, 3.249, 10.524], [1.421, 1.264, 5.429], [3.703, 9.956, 10.022], [6.534, 1.057, 5.854], [5.37, 5.598, 5.867], [6.123, 9.872, 10.408], [4.207, 5.075, 9.526], [1.317, 8.134, 12.239], [2.936, 3.14, 10.404], [9.181, 1.003, 5.495], [1.27, 0.757, 8.726], [0.048, 8.268, 14.834], [1.986, 1.514, 12.408], [0.269, 9.429, 5.63], [5.67, 9.144, 5.662], [1.725, 9.489, 12.999], [3.299, 7.596, 8.725], [2.613, 5.385, 7.47], [7.601, 7.635, 11.555], [7.86, 4.992, 8.031], [8.038, 2.604, 7.212], [4.561, 3.515, 10.292], [3.978, 0.631, 5.63], [2.709, 4.539, 6.086], [9.274, 6.198, 9.979], [7.461, 9.249, 11.044], [3.137, 3.019, 6.383], [5.168, 0.045, 7.927], [8.206, 8.943, 8.254], [1.37, 9.657, 9.187], [0.126, 0.5, 6.013], [1.202, 4.577, 5.494], [2.591, 0.856, 7.799], [0.857, 3.742, 11.774], [9.595, 8.329, 7.676], [6.825, 8.054, 5.936], [4.668, 3.948, 11.947], [2.78, 1.459, 6.298], [4.925, 1.849, 9.883], [8.992, 4.563, 5.692], [9.184, 7.005, 11.39], [10.44, 6.802, 5.701], [7.539, 1.694, 10.908], [10.389, 5.257, 6.174], [2.66, 8.777, 9.659], [3.793, 6.082, 8.311], [1.064, 0.682, 14.914], [9.035, 3.599, 9.78], [7.9, 1.22, 12.452], [3.939, 5.173, 5.198], [8.042, 10.459, 7.689], [7.034, 8.044, 7.565], [0.086, 0.824, 7.625], [4.993, 6.322, 7.268], [9.786, 8.22, 6.06], [7.77, 4.099, 6.682], [8.473, 9.074, 9.808], [9.235, 4.966, 8.901], [5.006, 0.275, 9.541], [6.305, 4.276, 6.023], [5.329, 0.082, 6.304], [1.704, 2.479, 11.144], [7.97, 1.132, 6.577], [10.423, 5.112, 7.809], [2.314, 7.937, 10.994], [2.148, 3.168, 19.884], [5.817, 3.476, 15.566], [5.914, 6.715, 23.471], [1.436, 6.755, 13.102], [4.781, -0.285, 19.824], [1.37, 5.411, 15.348], [10.335, 1.874, 17.727], [10.035, 8.275, 17.707], [8.677, 1.464, 21.709], [1.957, 8.461, 23.098], [4.543, -0.288, 21.998], [9.947, 4.894, 17.98], [9.791, 3.214, 21.998], [8.734, 3.091, 18.187], [5.955, 4.958, 21.515], [4.423, 8.327, 18.0], [7.279, 3.233, 19.672], [8.906, -0.173, 16.147], [8.356, 6.71, 23.524], [3.105, -0.289, 23.522], [3.428, 4.962, 21.71], [1.806, 9.332, 17.426], [0.664, 6.714, 23.47], [7.321, 4.898, 17.686], [5.914, 3.211, 23.473], [0.707, 8.46, 21.513], [3.105, 3.211, 23.526], [1.956, 4.961, 23.098], [8.356, -0.289, 23.522], [7.209, 8.46, 23.099], [4.685, 1.59, 17.923], [1.957, 1.459, 23.098], [4.754, 6.68, 19.893], [0.705, 4.962, 21.512], [7.281, 6.647, 19.561], [0.747, 8.61, 19.294], [7.298, 8.233, 17.621], [3.428, 1.463, 21.709], [8.679, 8.461, 21.709], [8.676, 4.962, 21.708], [8.749, 6.724, 18.015], [7.005, 5.579, 14.006], [10.133, -0.256, 19.808], [5.981, -0.183, 16.278], [8.356, 3.213, 23.525], [5.955, 1.453, 21.516], [10.309, 6.355, 14.526], [0.704, 1.453, 21.514], [7.476, 4.58, 15.688], [4.513, 5.029, 18.02], [7.208, 1.46, 23.1], [3.454, -0.186, 18.233], [6.125, 4.907, 19.396], [0.857, 4.913, 19.371], [0.871, 1.42, 19.422], [0.245, 9.667, 16.096], [4.542, 3.213, 22.002], [6.145, 1.464, 19.366], [3.105, 6.711, 23.523], [5.956, 8.459, 21.515], [10.092, 6.744, 19.794], [9.793, -0.288, 21.996], [7.208, 4.961, 23.1], [3.428, 8.462, 21.708], [0.665, 3.213, 23.468], [4.543, 6.713, 21.999], [5.915, -0.287, 23.471], [0.664, -0.288, 23.47], [10.085, 4.169, 14.208], [6.144, 8.41, 19.333], [2.042, 4.277, 17.729], [9.793, 6.712, 21.996], [2.058, 6.739, 19.092], [8.046, 10.104, 12.268], [2.734, 4.877, 13.5], [2.162, -0.291, 19.724], [4.765, 3.232, 19.854], [3.349, 3.121, 18.503], [5.282, 1.519, 15.116], [7.82, 4.046, 11.946], [8.843, 6.23, 15.95], [9.654, 3.795, 12.556], [6.76, 1.52, 13.533], [7.452, 1.55, 17.786], [8.842, 3.26, 16.124], [3.707, 6.647, 18.388], [6.046, 5.6, 12.28], [0.836, 3.262, 16.022], [3.596, 0.499, 14.232], [9.403, 5.961, 12.611], [7.169, 10.133, 19.228], [7.503, 10.144, 17.208], [2.63, 3.203, 14.813], [9.301, 1.998, 12.766], [2.326, 1.589, 17.889], [10.063, 3.172, 19.881]]}, "run_times": ["melt and quench of 2 cells with the learned potential PET-MAD, 64 runs (168 atoms): 2,435 to 5,540 s each on 4 vCPUs (AMD EPYC, Intel Xeon).", "r²SCAN relaxation, 128 runs (168 atoms): 388 to 6,854 s each on 16 vCPUs (AMD EPYC, Intel Xeon).", "HSE06 single point, 3 runs (168 atoms): 588 to 840 s each on 16 vCPUs (AMD EPYC)."]}